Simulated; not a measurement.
{"formula": "BaMg4Si3", "space_group": "P4/mmm", "property": "Raman spectrum", "method": {"name": "harmonic modes at Γ, from force constants by perturbation theory in r²SCAN", "program": "The DFT code, with our own scripts for the modes and their symmetries", "known_error": "In our tests on 8 metals, half of 23 measured Raman lines were met within 2.1%, but three were 13 to 15% off."}, "notes": ["Only a few kinds of bond are examined in naming a mode's motion, so it may also stretch others.", "The lines' areas aren't calculated.", "The k-points can move a metal's low modes far: in our tests a denser mesh raised one by half in one metal, and made a large imaginary one real in another."], "caution": "Some of these results are doubtful; see the notes after them.", "structure": {"cell": {"a": 4.608, "c": 8.595}, "sites": [["Ba", "1a", 0, 0, 0], ["Mg", "4i", 0, 0.5, 0.3175], ["Si", "1b", 0, 0, 0.5], ["Si", "2h", 0.5, 0.5, 0.1425]], "relaxed_in": "r²SCAN", "starting_structure": "a measured one from the Crystallography Open Database"}, "values": {"lines_allowed_by_symmetry": 6, "strongest_line_cm-1": null, "strongest_line_percent_of_area": null, "strongest_line_efficiency_1e-9_per_cm_per_sr": null, "total_efficiency_1e-9_per_cm_per_sr": null, "lines": [{"frequency_cm-1": 114, "symmetry": "Eg", "kinetic_energy_and_motion": "Mg 61%, Si 39%"}, {"frequency_cm-1": 215, "symmetry": "Eg", "kinetic_energy_and_motion": "Mg 80%, Si 20%"}, {"frequency_cm-1": 246, "symmetry": "B1g", "kinetic_energy_and_motion": "Mg 100%"}, {"frequency_cm-1": 278, "symmetry": "A1g", "kinetic_energy_and_motion": "Mg 78%, Si 22%"}, {"frequency_cm-1": 288, "symmetry": "Eg", "kinetic_energy_and_motion": "Mg 59%, Si 41%; stretches Mg–Si"}, {"frequency_cm-1": 391, "symmetry": "A1g", "kinetic_energy_and_motion": "Si 78%, Mg 22%; stretches Si–Si"}], "optical_modes_by_where_symmetry_allows_them": {"Raman": "2A1g + B1g + 3Eg", "infrared": "3A2u + 4Eu", "neither Raman nor infrared": "B2u"}}, "ground_state": {"method": "r²SCAN", "program": "dft", "energy_above_hull_meV_per_atom": 0, "magnetic_order": "none"}, "notes_on_the_results": {"notes": ["In r²SCAN the crystal has no gap, so any laser would be in resonance.", "A separate calculation of its harmonic spectrum, by frozen waves, found no imaginary mode at its own wavevectors."]}, "run_times": {"this_property": ["r²SCAN DFPT Γ-point phonons with their ground state (8 atoms, 486 k-points): 3.3 min on 16 vCPUs (AMD EPYC)."]}}